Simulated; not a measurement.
{"formula": "Zn2Ge2As3P", "space_group": "C2", "property": "point defect", "of": {"defect": "Sb on Ge's site"}, "method": {"name": "DD-RSH-CAM supercell at one k-point, with the atoms held where r²SCAN left them after a search in PBEsol, and corrected for its size", "program": "VASP 6.6.1, with our DFT code for the band gap and the permittivities, and pydefect 0.10.1 for the correction", "known_error": "Seventeen donors' levels were 0.19 eV from measured ones on average, but the six deeper than 0.1 eV were 0.4 off and the worst 1.7."}, "notes": ["Charges from +1 to −3 were calculated, in a supercell of 48 atoms whose images lie 10.5 Å apart. There, at one mean-value k-point, away from Γ, VASP relaxed 16 defect structures with PBEsol, and then, with r²SCAN, the best at each charge that the defect held. A relaxation stops, often at its first step in the second functional, once it is predicted to gain under 4 meV more in the first or 8 meV in the second, and that gain is counted. One that runs out of steps may have up to 50 meV left. The size correction (after Kumagai and Oba) uses a static permittivity of 14.0 to 14.5 by axis.", "Only the nearest neighbours are listed, so longer bonds may be left out."], "values": {"host_band_gap_eV": 1.47, "stable_charges": [1, 0], "transition_levels": [{"charges": "+1/0", "above_valence_band_eV": 1.34, "below_conduction_band_eV": 0.13}]}, "structure": {"cell": {"a": 12.393, "b": 5.625, "c": 5.605, "beta": 116.63}, "sites": [["Zn", "4c", 0.1208, 0, 0.8612], ["Ge", "4c", 0.1236, 0.4862, 0.3786], ["As", "2a", 0, 0.7392, 0], ["As", "4c", 0.2499, 0.2404, 0.2488], ["P", "2b", 0, 0.2484, 0.5]], "relaxed_in": "r²SCAN", "starting_structure": "a calculated one from the Open Quantum Materials Database"}, "ground_state": {"method": "r²SCAN", "program": "our DFT code", "energy_above_hull_meV_per_atom": 3, "magnetic_order": "none"}, "notes_on_the_results": {"notes": ["VASP then ran DD-RSH-CAM on three of the defect's structures and on the perfect cell, with the atoms held. Those are the states that were stable in r²SCAN or might become so, and the hybrid hasn't tested any other charge. The valence-band top is the perfect cell's highest level, moved by r²SCAN's step from its k-point to the true top, and the gap of 1.5 eV is DD-RSH-CAM's by our DFT code. DD-RSH-CAM's share of exact exchange falls from 100% at short range to 8% at long range, which is the inverse of the crystal's electronic permittivity, and is half way between at 0.4 Å.", "As the Fermi level rises through the gap, the defect's charge goes from +1 to 0. (+1/0) lies 1.34 eV above the valence-band top and 0.13 eV below the conduction-band bottom. No negative state was found to be stable in the gap (though the crossing (0/−1) lies only 0.01 eV inside the conduction band).", "Counting from the valence-band top, the study from r²SCAN's energies, in HSE06's gap of 1.4 eV, has (+1/0) at 1.13 eV. That puts (+1/0) 0.22 eV below HSE06's conduction-band bottom.", "At a charge of +1, it has 1 P at 2.50 Å and 3 As at 2.60 Å, where Ge had 1 P at 2.35 Å and 3 As at 2.44 Å. At a charge of 0, with one unpaired electron and 71% of the atoms' spin on one P, two As and one Sb, it has 1 P at 2.60 Å and 3 As at 2.65 Å, where Ge had 1 P at 2.35 Å and 3 As at 2.44 Å.", "The remaining notes are on the crystal's structure and ground state.", "At its size, the gap in r²SCAN is typically 20 to 40% too narrow, by our tests, and can be under half the real one."]}, "run_times": {"this_property": ["Our DFT code, r²SCAN DFPT permittivity and Born charges with their ground state (8 atoms, 128 k-points, 432-point k-mesh for the density and further k-points of its own for the field's response): 2.4 min on 16 vCPUs (AMD EPYC).", "Our DFT code, RPA@r²SCAN dielectric matrix at one q-point with its ground state (8 atoms, 4 k-points, 729 empty bands, 150 eV screening cutoff): 11 s on 16 vCPUs (AMD EPYC).", "Our DFT code, DD-RSH-CAM single point (8 atoms, 5×5×5 k-mesh): 1.8 min on 16 vCPUs (AMD EPYC).", "Our DFT code, DD-RSH-CAM's screened stand-in single point with band energies (8 atoms, 5×5×5 k-mesh, bands at 3 k-points): 2.7 min on 16 vCPUs (AMD EPYC).", "Our DFT code, r²SCAN single point (8 atoms, 48 k-points): 7 s on 4 vCPUs (AMD EPYC).", "Our DFT code, HSE06 single point with band energies (8 atoms, 5×5×5 k-mesh, bands at 3 k-points): 2.2 min on 16 vCPUs (AMD EPYC).", "Our DFT code, r²SCAN single point with band energies (8 atoms, 5×5×5 k-mesh, bands at 4 k-points): 10 s on 4 vCPUs (AMD EPYC).", "Our DFT code, r²SCAN DFPT Γ-point phonons, permittivity and Born charges with their ground state (8 atoms, 128 k-points, 432-point k-mesh for the density and further k-points of its own for the field's response): 2.5 min on 16 vCPUs (AMD EPYC).", "pydefect, finite-size charge corrections, 23 runs: 2 to 3 s each on 4 vCPUs, summing to 51 s.", "Its runs, timed or not, include those on the perfect crystal, and the semilocal search for the defect's structures."]}}